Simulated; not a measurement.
{"series": "Adatoms at a B step (with a triangular microfacet) of Os(0001)", "what_changes": "the adatom", "about": "These values are gathered from the members' own records, and the series may have further members that aren't given here. A pair of members is compared in the methods that have both. The methods disagree on it if two put it in opposite orders, each by more than any stated margin, and it's otherwise too close to tell if one is within that margin. Signs are counted likewise. A percentage is null where the mean size is within the margin. Agreement between methods doesn't show that they're right.", "quantities": [{"quantity": "barrier for hopping along the step's foot, in eV", "methods_and_checks": ["Plane-wave PAW in the DFT code. Sites and paths were searched on a learned potential that was corrected to each member's first method, and were converged in every semilocal one, while any hybrid's values are single points. The steps lie only four to six rows apart, and wider terraces weren't tried. That, the slab's thinness and its k-mesh can each move a small value by a large part of itself. A barrier for hopping is the highest saddle on the lowest route that was found from the adatom's lowest site to a copy of it, less that site's energy. Against 5 measured barriers along steps, r²SCAN+rVV10's median error is 35% (0.27 eV), and against 10 measured Ehrlich–Schwoebel barriers it is 0.15 eV (120% of their mean size), with 0.68 eV the worst. PBEsol's are 39% and 136%, and RPBE's 30% and 98%. Always guessing the median measured value would err by 18% and 0.05 eV (44%), so both miss our marks. It was noticed afterwards that one measured descent probably counts from a trap at the step's brink. Counted so, r²SCAN+rVV10's median error falls to 0.10 eV (85%), which still misses. Real steps have kinks, at which descent can be easier."], "members": [{"member": "Mg", "note": "Its own record lists a doubt.", "r²SCAN+rVV10": 0.254, "PBEsol": 0.28, "RPBE": 0.253}, {"member": "Al", "r²SCAN+rVV10": 0.202, "PBEsol": 0.237, "RPBE": 0.185}, {"member": "Ti", "r²SCAN+rVV10": 0.377, "PBEsol": 0.343, "RPBE": 0.338}, {"member": "Cr", "note": "Its own record lists a doubt.", "r²SCAN+rVV10": 0.239, "PBEsol": 0.268, "RPBE": 0.219}, {"member": "Mn", "r²SCAN+rVV10": 0.264, "PBEsol": 0.373, "RPBE": 0.291}, {"member": "Fe", "note": "Its own record lists a doubt.", "r²SCAN+rVV10": 0.659, "PBEsol": 0.594, "RPBE": 0.559}, {"member": "Co", "r²SCAN+rVV10": 0.549, "PBEsol": 0.559, "RPBE": 0.483}, {"member": "Ni", "r²SCAN+rVV10": 0.535, "PBEsol": 0.559, "RPBE": 0.485}, {"member": "Cu", "r²SCAN+rVV10": 0.504, "PBEsol": 0.526, "RPBE": 0.439}, {"member": "Zn", "r²SCAN+rVV10": 0.303, "PBEsol": 0.326, "RPBE": 0.236}, {"member": "Zr", "r²SCAN+rVV10": 0.44, "PBEsol": 0.44, "RPBE": 0.413}, {"member": "Nb", "r²SCAN+rVV10": 0.728, "PBEsol": 0.703, "RPBE": 0.662}, {"member": "Mo", "r²SCAN+rVV10": 0.789, "PBEsol": 0.821, "RPBE": 0.75}, {"member": "Ru", "note": "Its own record lists a doubt.", "r²SCAN+rVV10": 0.701, "PBEsol": 0.706, "RPBE": 0.613}, {"member": "Rh", "r²SCAN+rVV10": 0.57, "PBEsol": 0.621, "RPBE": 0.521}, {"member": "Pd", "r²SCAN+rVV10": 0.527, "PBEsol": 0.58, "RPBE": 0.469}, {"member": "Ag", "r²SCAN+rVV10": 0.389, "PBEsol": 0.44, "RPBE": 0.312}, {"member": "In", "r²SCAN+rVV10": 0.218, "PBEsol": 0.244, "RPBE": 0.146}, {"member": "Sn", "r²SCAN+rVV10": 0.336, "PBEsol": 0.354, "RPBE": 0.27}, {"member": "Sb", "r²SCAN+rVV10": 0.579, "PBEsol": 0.582, "RPBE": 0.496}, {"member": "Hf", "r²SCAN+rVV10": 0.577, "PBEsol": 0.562, "RPBE": 0.53}, {"member": "Ta", "r²SCAN+rVV10": 0.945, "PBEsol": 0.899, "RPBE": 0.856}, {"member": "W", "r²SCAN+rVV10": 1.13, "PBEsol": 1.1, "RPBE": 1.032}, {"member": "Os", "r²SCAN+rVV10": 0.982, "PBEsol": 1.049, "RPBE": 0.936}, {"member": "Ir", "r²SCAN+rVV10": 0.861, "PBEsol": 0.898, "RPBE": 0.779}, {"member": "Pt", "r²SCAN+rVV10": 0.747, "PBEsol": 0.788, "RPBE": 0.653}, {"member": "Au", "r²SCAN+rVV10": 0.444, "PBEsol": 0.512, "RPBE": 0.337}, {"member": "Bi", "r²SCAN+rVV10": 0.537, "PBEsol": 0.547, "RPBE": 0.464}], "agreement": {"margin": 0.02, "all methods": {"on_each_member's_sign": {"agree": 28, "disagree": 0}, "on_each_pair's_order": {"agree": 340, "disagree": 7, "too_close_to_tell": 31}}, "PBEsol against r²SCAN+rVV10": {"on_each_member's_sign": {"agree": 28, "disagree": 0}, "on_each_pair's_order": {"agree": 346, "disagree": 4, "too_close_to_tell": 28}, "mean_difference": 0.0188, "mean_absolute_difference_as_percent_of_the_mean_size": 6.2, "mean_absolute_difference_in_changes_between_members_as_percent_of_their_mean_size": 15.0}, "RPBE against r²SCAN+rVV10": {"on_each_member's_sign": {"agree": 28, "disagree": 0}, "on_each_pair's_order": {"agree": 355, "disagree": 2, "too_close_to_tell": 21}, "mean_difference": -0.0592, "mean_absolute_difference_as_percent_of_the_mean_size": 11.1, "mean_absolute_difference_in_changes_between_members_as_percent_of_their_mean_size": 12.6}}}, {"quantity": "Ehrlich–Schwoebel barrier, by a hop, in eV", "methods_and_checks": ["Plane-wave PAW in the DFT code. Sites and paths were searched on a learned potential that was corrected to each member's first method, and were converged in every semilocal one, while any hybrid's values are single points. The steps lie only four to six rows apart, and wider terraces weren't tried. That, the slab's thinness and its k-mesh can each move a small value by a large part of itself. An Ehrlich–Schwoebel barrier is the descent's saddle less that of the terrace's hop. Against 5 measured barriers along steps, r²SCAN+rVV10's median error is 35% (0.27 eV), and against 10 measured Ehrlich–Schwoebel barriers it is 0.15 eV (120% of their mean size), with 0.68 eV the worst. PBEsol's are 39% and 136%, and RPBE's 30% and 98%. Always guessing the median measured value would err by 18% and 0.05 eV (44%), so both miss our marks. It was noticed afterwards that one measured descent probably counts from a trap at the step's brink. Counted so, r²SCAN+rVV10's median error falls to 0.10 eV (85%), which still misses. Real steps have kinks, at which descent can be easier."], "members": [{"member": "Mg", "note": "Its own record lists a doubt.", "r²SCAN+rVV10": 0.576, "PBEsol": 0.527, "RPBE": 0.451}, {"member": "Al", "r²SCAN+rVV10": 0.289, "PBEsol": 0.292, "RPBE": 0.231}, {"member": "Ti", "r²SCAN+rVV10": 0.696, "PBEsol": 0.609, "RPBE": 0.556}, {"member": "Cr", "note": "Its own record lists a doubt.", "r²SCAN+rVV10": 0.424, "PBEsol": 0.255, "RPBE": 0.274}, {"member": "Mn", "r²SCAN+rVV10": 0.483, "PBEsol": 0.403, "RPBE": 0.368}, {"member": "Fe", "note": "Its own record lists a doubt.", "r²SCAN+rVV10": 0.486, "PBEsol": 0.307, "RPBE": 0.286}, {"member": "Ni", "r²SCAN+rVV10": 0.169, "PBEsol": 0.152, "RPBE": 0.097}, {"member": "Cu", "r²SCAN+rVV10": 0.345, "PBEsol": 0.314, "RPBE": 0.245}, {"member": "Zn", "r²SCAN+rVV10": 0.26, "PBEsol": 0.223, "RPBE": 0.127}, {"member": "Zr", "r²SCAN+rVV10": 0.842, "PBEsol": 0.773, "RPBE": 0.692}, {"member": "Nb", "r²SCAN+rVV10": 0.645, "PBEsol": 0.58, "RPBE": 0.502}, {"member": "Mo", "r²SCAN+rVV10": 0.246, "PBEsol": 0.306, "RPBE": 0.197}, {"member": "Ru", "note": "Its own record lists a doubt.", "r²SCAN+rVV10": -0.019, "PBEsol": -0.07, "RPBE": -0.21}, {"member": "Rh", "r²SCAN+rVV10": -0.135, "PBEsol": -0.132, "RPBE": -0.192}, {"member": "Pd", "r²SCAN+rVV10": 0.182, "PBEsol": 0.177, "RPBE": 0.122}, {"member": "Ag", "r²SCAN+rVV10": 0.366, "PBEsol": 0.329, "RPBE": 0.253}, {"member": "In", "r²SCAN+rVV10": 0.232, "PBEsol": 0.209, "RPBE": 0.173}, {"member": "Sn", "r²SCAN+rVV10": 0.308, "PBEsol": 0.316, "RPBE": 0.271}, {"member": "Sb", "r²SCAN+rVV10": 0.182, "PBEsol": 0.208, "RPBE": 0.15}, {"member": "Hf", "r²SCAN+rVV10": 0.891, "PBEsol": 0.805, "RPBE": 0.722}, {"member": "Ta", "r²SCAN+rVV10": 0.799, "PBEsol": 0.708, "RPBE": 0.625}, {"member": "W", "r²SCAN+rVV10": 0.383, "PBEsol": 0.434, "RPBE": 0.302}, {"member": "Os", "r²SCAN+rVV10": -0.056, "PBEsol": -0.094, "RPBE": -0.096}, {"member": "Ir", "r²SCAN+rVV10": -0.408, "PBEsol": -0.421, "RPBE": -0.47}, {"member": "Pt", "r²SCAN+rVV10": -0.202, "PBEsol": -0.178, "RPBE": -0.205}, {"member": "Au", "r²SCAN+rVV10": 0.044, "PBEsol": 0.048, "RPBE": 0.013}, {"member": "Bi", "r²SCAN+rVV10": 0.271, "PBEsol": 0.293, "RPBE": 0.222}], "agreement": {"margin": 0.02, "all methods": {"on_each_member's_sign": {"agree": 25, "disagree": 0, "too_close_to_tell": 2}, "on_each_pair's_order": {"agree": 309, "disagree": 14, "too_close_to_tell": 28}}, "PBEsol against r²SCAN+rVV10": {"on_each_member's_sign": {"agree": 26, "disagree": 0, "too_close_to_tell": 1}, "on_each_pair's_order": {"agree": 316, "disagree": 10, "too_close_to_tell": 25}, "mean_difference": -0.0343, "mean_absolute_difference_as_percent_of_the_mean_size": 13.4, "mean_absolute_difference_in_changes_between_members_as_percent_of_their_mean_size": 17.7}, "RPBE against r²SCAN+rVV10": {"on_each_member's_sign": {"agree": 25, "disagree": 0, "too_close_to_tell": 2}, "on_each_pair's_order": {"agree": 325, "disagree": 5, "too_close_to_tell": 21}, "mean_difference": -0.096, "mean_absolute_difference_as_percent_of_the_mean_size": 26.1, "mean_absolute_difference_in_changes_between_members_as_percent_of_their_mean_size": 17.6}}}, {"quantity": "energy at the step's foot, from the terrace, in eV", "methods_and_checks": ["Plane-wave PAW in the DFT code. Sites and paths were searched on a learned potential that was corrected to each member's first method, and were converged in every semilocal one, while any hybrid's values are single points. The steps lie only four to six rows apart, and wider terraces weren't tried. That, the slab's thinness and its k-mesh can each move a small value by a large part of itself. It is negative where the step's foot binds the adatom more strongly than the terrace does. It wasn't checked against measurements."], "members": [{"member": "Mg", "note": "Its own record lists a doubt.", "r²SCAN+rVV10": -0.43, "PBEsol": -0.483, "RPBE": -0.408}, {"member": "Al", "r²SCAN+rVV10": -0.735, "PBEsol": -0.799, "RPBE": -0.666}, {"member": "Ti", "r²SCAN+rVV10": -0.582, "PBEsol": -0.635, "RPBE": -0.505}, {"member": "Cr", "note": "Its own record lists a doubt.", "r²SCAN+rVV10": -0.467, "PBEsol": -0.542, "RPBE": -0.406}, {"member": "Mn", "r²SCAN+rVV10": -0.461, "PBEsol": -0.589, "RPBE": -0.416}, {"member": "Fe", "note": "Its own record lists a doubt.", "r²SCAN+rVV10": -0.621, "PBEsol": -0.634, "RPBE": -0.495}, {"member": "Co", "r²SCAN+rVV10": -0.64, "PBEsol": -0.538, "RPBE": -0.428}, {"member": "Ni", "r²SCAN+rVV10": -0.49, "PBEsol": -0.554, "RPBE": -0.39}, {"member": "Cu", "r²SCAN+rVV10": -0.508, "PBEsol": -0.546, "RPBE": -0.37}, {"member": "Zn", "r²SCAN+rVV10": -0.523, "PBEsol": -0.551, "RPBE": -0.38}, {"member": "Zr", "r²SCAN+rVV10": -0.733, "PBEsol": -0.811, "RPBE": -0.642}, {"member": "Nb", "r²SCAN+rVV10": -0.774, "PBEsol": -0.849, "RPBE": -0.65}, {"member": "Mo", "r²SCAN+rVV10": -0.687, "PBEsol": -0.776, "RPBE": -0.549}, {"member": "Ru", "note": "Its own record lists a doubt.", "r²SCAN+rVV10": -0.73, "PBEsol": -0.735, "RPBE": -0.51}, {"member": "Rh", "r²SCAN+rVV10": -0.682, "PBEsol": -0.764, "RPBE": -0.544}, {"member": "Pd", "r²SCAN+rVV10": -0.646, "PBEsol": -0.699, "RPBE": -0.479}, {"member": "Ag", "r²SCAN+rVV10": -0.401, "PBEsol": -0.445, "RPBE": -0.23}, {"member": "In", "r²SCAN+rVV10": -0.644, "PBEsol": -0.672, "RPBE": -0.429}, {"member": "Sn", "r²SCAN+rVV10": -0.663, "PBEsol": -0.714, "RPBE": -0.505}, {"member": "Sb", "r²SCAN+rVV10": -0.505, "PBEsol": -0.577, "RPBE": -0.381}, {"member": "Hf", "r²SCAN+rVV10": -0.81, "PBEsol": -0.854, "RPBE": -0.684}, {"member": "Ta", "r²SCAN+rVV10": -0.891, "PBEsol": -0.937, "RPBE": -0.736}, {"member": "W", "r²SCAN+rVV10": -0.821, "PBEsol": -0.892, "RPBE": -0.656}, {"member": "Os", "r²SCAN+rVV10": -0.72, "PBEsol": -0.828, "RPBE": -0.555}, {"member": "Ir", "r²SCAN+rVV10": -0.741, "PBEsol": -0.843, "RPBE": -0.576}, {"member": "Pt", "r²SCAN+rVV10": -0.763, "PBEsol": -0.831, "RPBE": -0.57}, {"member": "Au", "r²SCAN+rVV10": -0.526, "PBEsol": -0.581, "RPBE": -0.316}, {"member": "Bi", "r²SCAN+rVV10": -0.478, "PBEsol": -0.545, "RPBE": -0.36}], "agreement": {"margin": 0.02, "all methods": {"on_each_member's_sign": {"agree": 28, "disagree": 0}, "on_each_pair's_order": {"agree": 285, "disagree": 34, "too_close_to_tell": 59}}, "PBEsol against r²SCAN+rVV10": {"on_each_member's_sign": {"agree": 28, "disagree": 0}, "on_each_pair's_order": {"agree": 317, "disagree": 9, "too_close_to_tell": 52}, "mean_difference": -0.0554, "mean_absolute_difference_as_percent_of_the_mean_size": 9.9, "mean_absolute_difference_in_changes_between_members_as_percent_of_their_mean_size": 26.2}, "RPBE against r²SCAN+rVV10": {"on_each_member's_sign": {"agree": 28, "disagree": 0}, "on_each_pair's_order": {"agree": 296, "disagree": 25, "too_close_to_tell": 57}, "mean_difference": 0.137, "mean_absolute_difference_as_percent_of_the_mean_size": 21.7, "mean_absolute_difference_in_changes_between_members_as_percent_of_their_mean_size": 38.2}}}, {"quantity": "adsorption energy at the step's foot, in eV", "methods_and_checks": ["Plane-wave PAW in the DFT code. Sites and paths were searched on a learned potential that was corrected to each member's first method, and were converged in every semilocal one, while any hybrid's values are single points. The steps lie only four to six rows apart, and wider terraces weren't tried. That, the slab's thinness and its k-mesh can each move a small value by a large part of itself. An adsorption energy is from the clean slab and the free atom, and is negative where the atom binds. Against 26 measured adsorption energies of metal atoms, nearly all on metals, r²SCAN+rVV10's median error is 26% (0.53 eV; always guessing the measured median gives 15%), and it binds too strongly in 21. That misses our mark of 10%."], "members": [{"member": "Mg", "note": "Its own record lists a doubt.", "r²SCAN+rVV10": -3.186, "PBEsol": -3.087, "RPBE": -2.415}, {"member": "Al", "r²SCAN+rVV10": -5.184, "PBEsol": -5.224, "RPBE": -4.347}, {"member": "Ti", "r²SCAN+rVV10": -6.415, "PBEsol": -7.26, "RPBE": -6.072}, {"member": "Cr", "note": "Its own record lists a doubt.", "r²SCAN+rVV10": -3.812, "PBEsol": -4.293, "RPBE": -3.323}, {"member": "Mn", "r²SCAN+rVV10": -4.239, "PBEsol": -4.681, "RPBE": -3.607}, {"member": "Fe", "note": "Its own record lists a doubt.", "r²SCAN+rVV10": -5.153, "PBEsol": -5.615, "RPBE": -4.375}, {"member": "Co", "r²SCAN+rVV10": -4.85, "PBEsol": -5.482, "RPBE": -4.122}, {"member": "Ni", "r²SCAN+rVV10": -4.802, "PBEsol": -5.525, "RPBE": -4.245}, {"member": "Cu", "r²SCAN+rVV10": -4.283, "PBEsol": -4.268, "RPBE": -3.265}, {"member": "Zn", "r²SCAN+rVV10": -2.523, "PBEsol": -2.437, "RPBE": -1.523}, {"member": "Zr", "r²SCAN+rVV10": -7.86, "PBEsol": -8.562, "RPBE": -7.225}, {"member": "Nb", "r²SCAN+rVV10": -7.56, "PBEsol": -8.359, "RPBE": -6.972}, {"member": "Mo", "r²SCAN+rVV10": -5.665, "PBEsol": -6.768, "RPBE": -5.296}, {"member": "Ru", "note": "Its own record lists a doubt.", "r²SCAN+rVV10": -6.149, "PBEsol": -7.107, "RPBE": -5.461}, {"member": "Rh", "r²SCAN+rVV10": -5.843, "PBEsol": -6.711, "RPBE": -5.172}, {"member": "Pd", "r²SCAN+rVV10": -4.98, "PBEsol": -5.014, "RPBE": -3.76}, {"member": "Ag", "r²SCAN+rVV10": -3.449, "PBEsol": -3.42, "RPBE": -2.397}, {"member": "In", "r²SCAN+rVV10": -4.087, "PBEsol": -4.088, "RPBE": -3.076}, {"member": "Sn", "r²SCAN+rVV10": -5.372, "PBEsol": -5.478, "RPBE": -4.39}, {"member": "Sb", "r²SCAN+rVV10": -5.219, "PBEsol": -5.466, "RPBE": -4.315}, {"member": "Hf", "r²SCAN+rVV10": -8.286, "PBEsol": -8.597, "RPBE": -7.217}, {"member": "Ta", "r²SCAN+rVV10": -8.836, "PBEsol": -9.394, "RPBE": -7.85}, {"member": "W", "r²SCAN+rVV10": -7.55, "PBEsol": -8.394, "RPBE": -6.878}, {"member": "Os", "r²SCAN+rVV10": -7.222, "PBEsol": -8.173, "RPBE": -6.429}, {"member": "Ir", "r²SCAN+rVV10": -7.05, "PBEsol": -7.875, "RPBE": -6.183}, {"member": "Pt", "r²SCAN+rVV10": -6.498, "PBEsol": -6.806, "RPBE": -5.359}, {"member": "Au", "r²SCAN+rVV10": -4.224, "PBEsol": -4.207, "RPBE": -3.007}, {"member": "Bi", "r²SCAN+rVV10": -4.769, "PBEsol": -5.087, "RPBE": -3.959}], "agreement": {"margin": 0.02, "all methods": {"on_each_member's_sign": {"agree": 28, "disagree": 0}, "on_each_pair's_order": {"agree": 351, "disagree": 21, "too_close_to_tell": 6}}, "PBEsol against r²SCAN+rVV10": {"on_each_member's_sign": {"agree": 28, "disagree": 0}, "on_each_pair's_order": {"agree": 355, "disagree": 18, "too_close_to_tell": 5}, "mean_difference": -0.44, "mean_absolute_difference_as_percent_of_the_mean_size": 8.3, "mean_absolute_difference_in_changes_between_members_as_percent_of_their_mean_size": 23.6}, "RPBE against r²SCAN+rVV10": {"on_each_member's_sign": {"agree": 28, "disagree": 0}, "on_each_pair's_order": {"agree": 358, "disagree": 15, "too_close_to_tell": 5}, "mean_difference": 0.815, "mean_absolute_difference_as_percent_of_the_mean_size": 14.7, "mean_absolute_difference_in_changes_between_members_as_percent_of_their_mean_size": 14.7}}}, {"quantity": "Ehrlich–Schwoebel barrier, by exchange, in eV", "methods_and_checks": ["Plane-wave PAW in the DFT code. Sites and paths were searched on a learned potential that was corrected to each member's first method, and were converged in every semilocal one, while any hybrid's values are single points. The steps lie only four to six rows apart, and wider terraces weren't tried. That, the slab's thinness and its k-mesh can each move a small value by a large part of itself. An Ehrlich–Schwoebel barrier is the descent's saddle less that of the terrace's hop. Against 5 measured barriers along steps, r²SCAN+rVV10's median error is 35% (0.27 eV), and against 10 measured Ehrlich–Schwoebel barriers it is 0.15 eV (120% of their mean size), with 0.68 eV the worst. PBEsol's are 39% and 136%, and RPBE's 30% and 98%. Always guessing the median measured value would err by 18% and 0.05 eV (44%), so both miss our marks. It was noticed afterwards that one measured descent probably counts from a trap at the step's brink. Counted so, r²SCAN+rVV10's median error falls to 0.10 eV (85%), which still misses. Real steps have kinks, at which descent can be easier."], "members": [{"member": "Ti", "r²SCAN+rVV10": 1.154, "PBEsol": 1.156, "RPBE": 1.066}, {"member": "Zr", "r²SCAN+rVV10": 1.226, "PBEsol": 1.215, "RPBE": 1.117}, {"member": "Nb", "r²SCAN+rVV10": 0.824, "PBEsol": 0.795, "RPBE": 0.749}, {"member": "Mo", "r²SCAN+rVV10": 0.598, "PBEsol": 0.57, "RPBE": 0.556}, {"member": "Hf", "r²SCAN+rVV10": 1.08, "PBEsol": 1.123, "RPBE": 1.016}, {"member": "Ta", "r²SCAN+rVV10": 0.689, "PBEsol": 0.701, "RPBE": 0.642}, {"member": "W", "r²SCAN+rVV10": 0.433, "PBEsol": 0.424, "RPBE": 0.401}, {"member": "Os", "r²SCAN+rVV10": 0.216, "PBEsol": 0.271, "RPBE": 0.26}], "agreement": {"margin": 0.02, "all methods": {"on_each_member's_sign": {"agree": 8, "disagree": 0}, "on_each_pair's_order": {"agree": 28, "disagree": 0}}, "PBEsol against r²SCAN+rVV10": {"on_each_member's_sign": {"agree": 8, "disagree": 0}, "on_each_pair's_order": {"agree": 28, "disagree": 0}, "mean_difference": 0.00438, "mean_absolute_difference_as_percent_of_the_mean_size": 3.0, "mean_absolute_difference_in_changes_between_members_as_percent_of_their_mean_size": 8.3}, "RPBE against r²SCAN+rVV10": {"on_each_member's_sign": {"agree": 8, "disagree": 0}, "on_each_pair's_order": {"agree": 28, "disagree": 0}, "mean_difference": -0.0516, "mean_absolute_difference_as_percent_of_the_mean_size": 8.1, "mean_absolute_difference_in_changes_between_members_as_percent_of_their_mean_size": 12.0}}}]}